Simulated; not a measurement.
{"material": "amorphous SiO₂/largely crystalline HfO₂ with an oxide layer of 50% Al and 50% Dy, at 3.6×10¹⁴ cations/cm²", "family": "thinner and thicker dipole layers between amorphous silica and largely crystalline hafnia", "design": {"dopant": "Al", "codopant": "Dy", "share": 50, "cations": 4}, "added_cations_1e14_per_cm2": {"Al": 1.81, "Dy": 1.81}, "method": "Learned potentials made this structure. NEP89 quenched the two films, and PET-MAD relaxed them, and then, with every mass set to 25 u, melted the middle of the stack at 5000 K, held it at 3200 K for 4.5 ps, cooled it to 1400 K in 9 ps and then to 100 K, and relaxed it. r²SCAN in our DFT code at 500 eV (PAW, Γ point, dipole correction) then relaxed it for up to 12 steps, towards 0.12 eV/Å. Atoms tagged 0 stayed where the potentials put them, and those tagged 2 moved as one body. The undoped stacks' and crystalline oxides' values were calculated beforehand in our DFT code, with the same PAW files. A threshold shift is the vacuum step of a blank, which is the same stack with a layer of HfO₂, less this stack's. The learned potential is poor for open 4f shells, so it melted Y in place of Dy, and only the DFT relaxation tells the two apart. There Dy is trivalent, with its 4f electrons held in the core, so their levels are left out of the gap. The blank's layer has as many cations as this one. What HSE06 adds to the blank is taken from a blank with eight. No cell was tested for whether bonds still join the silica to the hafnia.", "check_against_measurements": "At this dose the method failed its check. With La, Al and Y, mean shifts from the blank were 0.165 V off, where predicting no shift gives 0.166, though the three came out in the measured order. From the stack with no layer, which wasn't the check's zero, they were 0.05 V off. The measured values were interpolated or scaled from other doses, and the other elements and quantities are unchecked at this one. Measured with Al alone, in other stacks: +40 mV for each 10¹⁴/cm² (Suarez-Segovia et al., IEEE Electron Device Letters), and +0.12 V for 0.56 nm of its oxide (Zheng et al., IEEE Transactions on Electron Devices, 2022). Measured with Dy alone, in other stacks: about −0.25 V from a 1 nm cap, of which an unknown share reached the interface (Van Elshocht et al., Journal of Vacuum Science and Technology B 27, 209, 2009).", "limits": "There is no silicon channel, gate metal or fixed charge, and the layer was put at the interface by hand. The potentials have no explicit long-range electrostatics. PET-MAD's energies favour large dipoles more than r²SCAN's do, so it probably exaggerates differences between layers. The slab's free faces can set its gap. The melt's height is fixed by an assumed volume for each oxide, which the added thickness mostly repeats.", "note": "This is one small glass. Its step scatters from glass to glass by 0.6 to 1.2 V, depending on the layer, so only the mean of many is a prediction. A state's shares are as our DFT code divides it among the atoms, and another division would give other shares.", "caution": "Some of these results are doubtful; see the notes after them.", "zero_of_the_shifts": "The blank only adds HfO₂ to HfO₂, which should shift nothing, yet its vacuum step lies 0.21 ± 0.05 V from that of the stack with no layer, for an unknown cause. So the zero of these shifts is unsure by about that much, and those from the blank were mostly more negative than the measured ones. This layer's mean shift is negative from the blank and positive from the stack with no layer, so the calculation doesn't show which way it moves a threshold.", "threshold_shift_of_all_cells_V": {"mean": -0.112, "standard_error": 0.088, "cells": 124, "mean_from_the_stack_with_no_layer": 0.103}, "r2SCAN": {"vacuum_step_hafnia_less_silica_eV": -0.857, "slab_gap_eV": 4.297, "highest_filled_state_shares": {"O": 0.95, "Si": 0.0, "Hf": 0.05, "Dy": 0.0, "Al": 0.0}, "lowest_empty_state_shares": {"O": 0.51, "Si": 0.01, "Hf": 0.43, "Dy": 0.04, "Al": 0.01}, "threshold_shift_V": -1.012, "largest_force_left_eV_per_angstrom": 0.109, "dopants": {"Al": {"effective_coordination_number": 4.06, "oxygen_bond_angstrom": 1.779, "share_of_its_oxygens_on_Si": 0.56, "share_of_its_oxygens_on_Hf": 0.67}, "Dy": {"effective_coordination_number": 5.38, "oxygen_bond_angstrom": 2.287, "share_of_its_oxygens_on_Si": 0.33, "share_of_its_oxygens_on_Hf": 0.83}}, "Si_O_Si_bridges": 43, "oxygens_on_one_Si": 10, "O_O_bonds": 0}, "structure_from_the_learned_potentials": {"cell_angstrom": [10.5, 10.5, 28.0], "elements": "O O O O Si O O Si Si Si O O Si O O O O Si Si O O O O O Si Si O Si O O O O O Si Si Si O Si Si Si Si O O O O O O Si O O O O O O O O O O Si Si Si O O Si O O Si O O O Si O O O Hf O O Hf O O O Hf O O Hf O Hf Hf O O O O Hf Hf Hf O O O Hf Hf O O O O O O O Hf Hf Hf Hf O O Hf Hf O O O O Hf O O Hf Hf O Hf O Hf O O O Hf O O O O O O Hf O O O O O O Dy O O O O Al Dy O Al", "tags": "0100101111100111011011101001101010000000011100100110101000010000011011102121121212222122211211122112222222111111122211111211211212121212222212111111111111", "positions_angstrom": [[6.782, 2.084, 7.609], [9.353, 8.588, 10.778], [2.41, 1.189, 8.406], [6.141, 0.869, 5.37], [1.257, 8.269, 13.916], [6.708, 7.78, 6.638], [3.16, 7.295, 11.359], [9.29, 1.195, 11.983], [10.229, 5.518, 9.86], [6.458, 8.349, 12.022], [1.523, 4.402, 12.486], [4.824, 8.987, 5.49], [7.979, 6.825, 7.056], [2.794, 2.667, 13.868], [4.883, 5.811, 10.185], [0.858, 6.549, 10.407], [10.348, 5.186, 8.291], [2.967, 1.934, 9.775], [8.375, 7.586, 9.983], [9.706, 1.882, 8.012], [1.725, 2.283, 10.757], [6.889, 7.944, 10.503], [8.791, 6.061, 10.373], [5.014, 4.557, 7.806], [5.219, 0.704, 11.268], [10.426, 5.354, 6.676], [1.465, 5.712, 6.224], [0.783, 3.315, 11.538], [1.883, 8.981, 9.683], [2.702, 5.34, 8.502], [10.334, 4.072, 10.536], [10.083, 3.88, 6.119], [10.34, 2.384, 12.491], [9.359, 0.531, 8.846], [7.016, 2.098, 5.996], [4.957, 0.007, 6.098], [5.346, 5.989, 5.548], [6.513, 0.741, 8.466], [1.21, 9.049, 8.13], [5.143, 7.518, 6.158], [9.977, 2.309, 6.465], [5.487, 7.126, 12.502], [9.958, 10.495, 12.858], [1.854, 9.631, 14.577], [9.336, 6.486, 6.18], [7.905, 10.429, 8.485], [3.766, 0.753, 10.544], [2.366, 6.455, 7.375], [0.948, 1.643, 6.13], [5.633, 9.737, 11.895], [6.2, 1.071, 10.014], [7.331, 5.355, 7.245], [4.302, 9.783, 17.274], [8.602, 1.874, 5.656], [3.792, 3.344, 9.655], [1.222, 7.476, 7.92], [6.362, 3.542, 5.596], [3.753, 7.246, 7.021], [2.174, 0.802, 6.81], [4.382, 6.297, 11.663], [5.979, 4.816, 6.526], [10.334, 9.829, 8.405], [5.356, 10.391, 7.695], [4.13, 4.898, 9.123], [1.809, 9.721, 6.782], [1.107, 8.459, 12.247], [2.894, 4.215, 13.329], [3.577, 0.885, 5.99], [9.444, 0.982, 10.399], [4.034, 4.908, 12.421], [1.732, 7.843, 10.841], [8.545, 7.534, 8.376], [7.622, 5.583, 20.804], [2.156, 8.044, 16.803], [2.371, 6.702, 21.101], [9.082, 4.079, 17.753], [1.936, 6.922, 14.39], [9.373, 1.45, 21.102], [9.001, 5.664, 15.012], [7.62, 8.109, 20.612], [3.239, 4.82, 14.82], [4.121, 4.118, 22.201], [4.112, 2.862, 20.618], [5.871, 8.075, 22.564], [2.37, 1.453, 21.102], [9.428, 6.703, 19.041], [5.873, 6.701, 21.096], [4.12, 9.368, 22.199], [2.374, 5.268, 22.63], [6.005, 1.574, 18.832], [7.831, 1.399, 12.53], [0.618, 8.108, 20.614], [7.92, 8.017, 18.428], [2.362, 6.105, 16.223], [3.419, 3.045, 15.899], [5.874, 5.267, 22.624], [0.619, 2.859, 20.62], [2.42, 1.43, 16.12], [9.149, 0.326, 17.635], [5.872, 1.451, 21.1], [9.372, 2.823, 22.572], [2.368, 8.075, 22.57], [5.871, 0.015, 22.627], [2.372, 0.017, 22.628], [4.12, 0.336, 20.808], [7.62, 2.859, 20.616], [2.289, 6.827, 19.047], [0.532, 7.923, 18.368], [7.454, 3.002, 18.53], [8.797, 3.825, 15.729], [3.782, 8.112, 18.465], [2.057, 9.524, 18.658], [6.283, 4.442, 17.829], [0.621, 9.364, 22.199], [7.622, 9.363, 22.197], [9.372, 0.014, 22.629], [6.578, 0.078, 15.126], [9.55, 9.332, 18.92], [5.866, 7.207, 18.923], [6.49, 1.696, 13.997], [4.214, 6.574, 17.061], [7.622, 0.334, 20.81], [2.201, 10.058, 16.703], [5.91, 0.567, 16.968], [9.37, 8.072, 22.567], [8.466, 7.449, 15.214], [0.244, 0.137, 16.484], [7.623, 4.117, 22.197], [2.433, 4.165, 17.265], [9.37, 5.266, 22.626], [7.077, 7.022, 16.671], [0.622, 4.116, 22.203], [10.386, 2.855, 15.335], [5.87, 2.826, 22.568], [5.176, 1.718, 12.509], [0.622, 0.332, 20.809], [0.623, 5.581, 20.81], [2.37, 2.826, 22.574], [9.373, 6.7, 21.097], [4.113, 8.111, 20.614], [9.287, 1.695, 19.017], [4.12, 5.585, 20.809], [0.622, 6.086, 17.179], [9.394, 8.155, 16.788], [7.313, 9.791, 17.722], [0.873, 1.282, 14.376], [5.164, 2.17, 15.867], [10.101, 8.169, 14.08], [7.764, 8.359, 13.055], [7.817, 1.83, 16.869], [9.511, 8.824, 12.495], [0.552, 4.45, 18.542], [7.322, 3.358, 14.544], [5.841, 6.064, 17.509]]}, "structure_after_r2SCAN": {"cell_angstrom": [10.5, 10.5, 28.0], "elements": "O O O O Si O O Si Si Si O O Si O O O O Si Si O O O O O Si Si O Si O O O O O Si Si Si O Si Si Si Si O O O O O O Si O O O O O O O O O O Si Si Si O O Si O O Si O O O Si O O O Hf O O Hf O O O Hf O O Hf O Hf Hf O O O O Hf Hf Hf O O O Hf Hf O O O O O O O Hf Hf Hf Hf O O Hf Hf O O O O Hf O O Hf Hf O Hf O Hf O O O Hf O O O O O O Hf O O O O O O Dy O O O O Al Dy O Al", "tags": "0100101111100111011011101001101010000000011100100110101000010000011011102121121212222122211211122112222222111111122211111211211212121212222212111111111111", "positions_angstrom": [[6.782, 2.084, 7.609], [9.309, 8.611, 10.751], [2.41, 1.189, 8.406], [6.141, 0.869, 5.37], [1.201, 8.274, 13.847], [6.708, 7.78, 6.638], [3.126, 7.268, 11.328], [9.239, 1.213, 11.968], [10.181, 5.53, 9.854], [6.399, 8.364, 11.98], [1.483, 4.417, 12.443], [4.824, 8.987, 5.49], [7.979, 6.825, 7.056], [2.728, 2.655, 13.817], [4.891, 5.82, 10.168], [0.811, 6.563, 10.392], [10.348, 5.186, 8.291], [2.94, 1.95, 9.77], [8.337, 7.599, 9.975], [9.706, 1.882, 8.012], [1.675, 2.314, 10.711], [6.842, 7.969, 10.461], [8.742, 6.073, 10.367], [5.014, 4.557, 7.806], [5.172, 0.716, 11.248], [10.426, 5.354, 6.676], [1.465, 5.712, 6.224], [0.732, 3.329, 11.509], [1.894, 8.982, 9.666], [2.702, 5.34, 8.502], [10.264, 4.086, 10.527], [10.083, 3.88, 6.119], [10.294, 2.398, 12.462], [9.359, 0.531, 8.846], [7.016, 2.098, 5.996], [4.957, 0.007, 6.098], [5.346, 5.989, 5.548], [6.513, 0.741, 8.466], [1.21, 9.049, 8.13], [5.143, 7.518, 6.158], [9.977, 2.309, 6.465], [5.452, 7.128, 12.475], [9.901, 10.516, 12.846], [1.799, 9.634, 14.506], [9.336, 6.486, 6.18], [7.905, 10.429, 8.485], [3.714, 0.763, 10.546], [2.366, 6.455, 7.375], [0.948, 1.643, 6.13], [5.565, 9.742, 11.866], [6.162, 1.071, 10.0], [7.331, 5.355, 7.245], [4.175, 9.735, 17.151], [8.602, 1.874, 5.656], [3.783, 3.348, 9.653], [1.222, 7.476, 7.92], [6.362, 3.542, 5.596], [3.753, 7.246, 7.021], [2.174, 0.802, 6.81], [4.355, 6.285, 11.64], [5.979, 4.816, 6.526], [10.334, 9.829, 8.405], [5.356, 10.391, 7.695], [4.13, 4.898, 9.123], [1.809, 9.721, 6.782], [1.074, 8.497, 12.189], [2.855, 4.199, 13.274], [3.577, 0.885, 5.99], [9.427, 0.99, 10.39], [4.007, 4.888, 12.374], [1.708, 7.842, 10.816], [8.545, 7.534, 8.376], [7.46, 5.544, 20.641], [2.005, 8.029, 16.676], [2.208, 6.663, 20.938], [8.923, 4.074, 17.619], [1.879, 6.907, 14.265], [9.21, 1.412, 20.939], [8.925, 5.707, 14.831], [7.458, 8.07, 20.449], [3.182, 4.811, 14.757], [3.958, 4.08, 22.038], [3.95, 2.823, 20.454], [5.708, 8.036, 22.4], [2.208, 1.415, 20.939], [9.277, 6.671, 18.879], [5.71, 6.662, 20.932], [3.957, 9.329, 22.035], [2.211, 5.229, 22.467], [5.852, 1.544, 18.669], [7.778, 1.415, 12.499], [0.455, 8.07, 20.451], [7.764, 7.984, 18.283], [2.22, 6.095, 16.118], [3.345, 3.053, 15.853], [5.711, 5.228, 22.461], [0.456, 2.821, 20.456], [2.345, 1.44, 16.072], [9.009, 0.291, 17.482], [5.709, 1.412, 20.937], [9.209, 2.785, 22.409], [2.206, 8.037, 22.407], [5.708, -0.024, 22.464], [2.209, -0.022, 22.465], [3.958, 0.298, 20.645], [7.458, 2.82, 20.453], [2.131, 6.777, 18.88], [0.374, 7.917, 18.22], [7.307, 2.964, 18.36], [8.732, 3.893, 15.595], [3.638, 8.066, 18.324], [1.924, 9.488, 18.537], [6.126, 4.398, 17.626], [0.458, 9.325, 22.036], [7.459, 9.325, 22.034], [9.209, -0.025, 22.466], [6.498, 0.037, 15.012], [9.394, 9.31, 18.786], [5.724, 7.152, 18.763], [6.422, 1.72, 13.967], [4.08, 6.554, 16.911], [7.459, 0.295, 20.647], [2.103, 10.052, 16.606], [5.775, 0.506, 16.834], [9.208, 8.034, 22.404], [8.341, 7.469, 15.071], [0.14, 0.165, 16.363], [7.46, 4.078, 22.034], [2.284, 4.166, 17.168], [9.208, 5.228, 22.463], [6.952, 6.988, 16.509], [0.459, 4.077, 22.04], [10.34, 2.933, 15.241], [5.708, 2.788, 22.405], [5.129, 1.749, 12.47], [0.459, 0.294, 20.646], [0.461, 5.542, 20.647], [2.207, 2.787, 22.411], [9.211, 6.661, 20.934], [3.95, 8.072, 20.451], [9.125, 1.661, 18.858], [3.958, 5.546, 20.646], [0.449, 6.079, 17.012], [9.248, 8.191, 16.65], [7.164, 9.758, 17.603], [0.812, 1.299, 14.337], [5.074, 2.143, 15.745], [10.052, 8.172, 14.017], [7.713, 8.382, 12.998], [7.69, 1.792, 16.71], [9.471, 8.851, 12.458], [0.392, 4.467, 18.413], [7.241, 3.411, 14.449], [5.705, 6.034, 17.334]]}, "notes_on_the_results": {"known_limit": "Where our DFT code holds a lanthanide's 4f shell in the core, it uses pslibrary's PAW files with an added f projector. That projector was set by agreement with VASP, so a repeat in VASP isn't wholly independent. "}, "run_times": ["melt and quench of 2 cells with the learned potential PET-MAD, 64 runs (154 atoms): 1,965 to 4,939 s each on 4 vCPUs (AMD EPYC, Intel Xeon).", "r²SCAN relaxation in our DFT code, 126 runs (154 atoms): 100 to 594 s each on 16 vCPUs (AMD EPYC, Intel Xeon).", "HSE06 single point in our DFT code, 4 runs (154 atoms): 413 to 609 s each on 16 vCPUs (AMD EPYC)."]}